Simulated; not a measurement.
{"film": "amorphous In–Ga–Zn oxide (In:Ga:Zn = 1:3:6)", "defect": "one H in an oxygen vacancy", "method": "Plane-wave PAW DFT in VASP 6.6.1, with the potentials In_d, Ga_d_GW, Zn, O and H, at 450 eV, in a periodic amorphous cell of about 72 metal atoms, made self-consistent at the one k-point (¼, ¼, ¼). Each run begins with a rough one in PBEsol, which in a charged cell gives a BRMIX warning, as it starts from neutral atoms. Every run is a single point at a structure that r²SCAN relaxed in our DFT code, in a cell that a learned potential had quenched. A defect's structure is a minimum from a search about one site. It needn't be the lowest there, nor its charge the stable one. The cell has one defect for about 100 O, and a uniform background cancels any charge. Its O are matched to the perfect film's by the least movement, which also names any vacant site, and a distance from the defect is from the nearest of that site and its H. r²SCAN and LAK are meta-GGAs, and HSE06 is a screened hybrid. A shift is a core electron's binding energy, as XPS sees it, less its element's mean in the perfect cell. An initial-state shift has no hole, and is that of the depth of r²SCAN's 1s level, for the metals too. A shift with the hole comes from the cost in total energy of taking an electron from one atom's O 1s, In 3d, Ga 2p or Zn 2p shell and out of the cell, while the valence electrons relax, without spin, and the atoms and the other core electrons are held. That cost less the 1s level's depth is set against its mean over eight O, or two atoms of that metal, drawn at random from the perfect cell, and the difference is added to the initial-state shift. A defect's cell is aligned with the perfect one on the levels of the half of the atoms that lie furthest from the defect. The atoms described are any hydroxyl's O, the nearest metal to any H on metal and, where electrons are trapped, the nearby metal or pair of metals whose spheres gain most s electrons in r²SCAN. Beside an H, those must also match the metals that hold the electrons in our DFT code. If that leaves no O or no metal, the most changed one is added, which is that within 4 Å whose 1s level the defect moves most, up or down. In, Ga and Zn count as bonded to O within 2.65, 2.35 and 2.5 Å, and to H within 2.45, 2.2 and 2.25, and H to O within 1.3.", "film's_making": "The film is modelled by 8 cubic, periodic and stoichiometric cells of 154 atoms, with no surface and no hydrogen of their own. A learned potential cooled each from a melt, at 10 K/ps from 1,900 to 700 K, at no pressure. r²SCAN relaxed the cells to zero pressure, though a cube keeps a shear stress of about 1 GPa, and aged them: it put a vacancy (neutral, and +2) or a proton at each O, or a hydride beside each metal atom, relaxed, undid that and relaxed again, and kept any form that was over 0.04 eV lower with no O–O or metal–metal bond. A wider search can still find lower ones. A sputtered or ALD film isn't made so, and its structure may differ.", "known_errors": "An initial-state shift can have the wrong sign beside a defect: in our first 450 or so defects, r²SCAN's hole added 0.4 to 1.0 eV at a hydroxyl, and took 0.3 to 1.0 eV from a metal with trapped electrons, 0.2 ± 0.1 from a hydride's metal and 0.1 ± 0.2 from an O beside a vacancy. Beside a charged defect that was alone, with no free carriers, the shifts would be roughly 0.2 eV higher for each positive charge and lower for each negative one, which can be 100% of them, and that isn't added. The few drawn atoms leave the zero of the shifts with a hole unsure by about 0.04 eV, or 8% of a shift of 0.5 eV. In five defects' cells, a cutoff of 600 eV or four k-points moved r²SCAN's shifts by at most 0.01 eV, or 2% of their mean size. Between gases, such shifts were within about 5% of those of PySCF with all electrons, though each metal had only two or three gases. No larger cell was tried, and no second code has repeated a film.", "lab_check": "Against hydroxyls' measured O 1s shifts in eight crystalline hydroxides and oxyhydroxides, r²SCAN's were 14% (0.16 eV) off on average, mostly too small, which passes our bar of 25%. LAK's and HSE06's were 12% off. In amorphous InGaZnO₄, ZnGa₂O₄ and ZnAl₂O₄, seven separations of O 1s from a metal's line, less the same in that metal's own oxide, were 92% (0.23 eV) off in r²SCAN, which misses that bar, though the sources themselves scatter by 0.1 to 0.3 eV. The shifts of metal–metal bonds in GaSe and InSe had the right sign and were 33% too small, but are too few for a test. No shift at a vacancy or a hydride was checked.", "series": "XPS shifts: single H atoms in oxygen vacancies in amorphous In–Ga–Zn oxide (In:Ga:Zn = 1:3:6)", "cell": {"name": "cell 8, site 78", "atoms_with_no_defect": "In7 Ga21 Zn42 O84", "side_Å": 12.48, "film's_density_g/cm³": 5.44}, "charge": "−1", "hydrogen_is": "H on metal", "metals_about_the_vacant_site_in_the_perfect_film": "GaZn3", "atoms_within_4_Å_of_the_defect_or_described_below,_by_their_numbers_in_this_cell,_xyz_in_Å": "the vacant site: 0.39 0.24 -0.11; H 153: 0.00 0.00 0.00; Zn 68: -1.50 0.10 0.59; Zn 35: 0.46 -1.66 -0.05; Ga 13: 1.79 0.69 -1.62; O 71: 1.79 -1.18 -1.46; Zn 58: 0.48 2.29 1.61; O 70: -1.40 1.93 1.39; O 128: 1.71 -1.64 1.48; Ga 20: 0.56 2.77 -1.36; O 83: -1.77 -1.48 1.75; O 91: -1.15 2.14 -2.01; O 139: -3.13 -0.49 -0.26; O 148: -0.71 -3.07 -0.55; O 74: 1.73 1.32 2.69; O 87: 0.94 3.53 0.29; O 90: 1.01 0.80 -3.40; Ga 22: 1.61 -0.54 2.95; O 76: -1.67 -0.57 -2.98; O 82: 3.64 0.84 -1.33; Zn 51: -2.43 -2.68 0.34; Ga 11: -0.82 0.96 -3.49; Ga 17: 3.41 -2.03 -1.29; Zn 48: -3.36 -0.16 -2.11", "about_this_form": ["A wider search in r²SCAN has since found a lower form at this site and charge.", "Its H is bonded as at charge +1, and metals nearby trap the two further electrons. Except in Ga-rich films with no In, such forms nearly always lie over their site's form at +1 in HSE06, even with the Fermi level at the conduction edge."], "atoms": [{"line": "O 1s of atom 90", "is": "the most changed O within 4 Å", "neighbours_(and_how_many_O_each_metal_has)": "Ga at 1.84 Å (4 O), Zn at 1.87 Å (4 O), Ga at 1.95 Å (3 O)", "from_the_defect_Å": 3.39, "in_the_perfect_film": "Ga at 1.85 Å (4 O), Ga at 1.87 Å (4 O), Zn at 1.96 Å (4 O)", "moved_from_there_Å": 0.37, "initial-state_shift_in_r²SCAN_eV": -0.14, "of_which_the_change_from_the_perfect_film_eV": -0.59, "shift_with_the_hole_eV": {"r²SCAN": -0.11, "LAK": -0.11, "HSE06": -0.12}}, {"line": "Zn 2p of atom 68", "is": "the nearest metal to an H on metal", "neighbours": "O at 1.93, 1.98 and 2.00 Å; H at 1.62 Å; nearest metal Zn at 2.72 Å", "from_the_defect_Å": 1.62, "in_the_perfect_film": "O at 1.91, 1.98, 2.00 and 2.01 Å; nearest metal Zn at 2.81 Å", "moved_from_there_Å": 0.16, "initial-state_shift_in_r²SCAN_eV": 0.42, "of_which_the_change_from_the_perfect_film_eV": 0.44, "shift_with_the_hole_eV": {"r²SCAN": 0.1, "LAK": 0.07, "HSE06": 0.11}}, {"line": "Ga 2p of atom 13", "is": "a metal with a share of the trapped electrons", "neighbours": "O at 1.88, 1.88 and 1.95 Å; nearest metal Ga at 2.43 Å", "from_the_defect_Å": 2.11, "in_the_perfect_film": "O at 1.85, 1.85, 1.87 and 1.87 Å; nearest metal Zn at 2.91 Å", "moved_from_there_Å": 0.38, "s_electrons_gained_in_r²SCAN": 0.12, "initial-state_shift_in_r²SCAN_eV": 0.04, "of_which_the_change_from_the_perfect_film_eV": -0.05, "shift_with_the_hole_eV": {"r²SCAN": -0.42, "LAK": -0.45, "HSE06": -0.46}}, {"line": "Ga 2p of atom 20", "is": "a metal with a share of the trapped electrons", "neighbours": "O at 1.86, 1.91 and 1.93 Å; nearest metal Ga at 2.43 Å", "from_the_defect_Å": 2.82, "in_the_perfect_film": "O at 1.83, 1.85, 1.87 and 1.92 Å; nearest metal Zn at 3.07 Å", "moved_from_there_Å": 1.1, "s_electrons_gained_in_r²SCAN": 0.1, "initial-state_shift_in_r²SCAN_eV": 0.2, "of_which_the_change_from_the_perfect_film_eV": 0.09, "shift_with_the_hole_eV": {"r²SCAN": -0.24, "LAK": -0.28, "HSE06": -0.27}}], "other_atoms_within_4_Å": {"columns": "the atom (and its neighbours), its distance from the defect in Å, its initial-state shift in r²SCAN, and the change in that from the perfect film, in eV", "rows": ["Zn 35 (3 O and 1 H, was 5 O) 1.73 0.07 0.46", "O 71 (Ga2Zn, was Ga2Zn2) 2.41 -0.04 0.01", "Zn 58 (3 O, was 4 O) 2.68 0.79 0.76", "O 70 (InZn3) 2.76 0.55 0.24", "O 128 (Ga2Zn) 2.79 0.19 -0.04", "O 83 (GaZn2, was GaZn3) 2.89 -0.60 -0.17", "O 91 (Ga3) 3.09 0.30 -0.21", "O 139 (GaZn3) 3.18 -0.04 -0.10", "O 148 (Zn3) 3.19 -0.55 0.28", "O 74 (GaZn3) 3.29 0.87 0.19", "O 87 (GaZn2) 3.36 -0.05 -0.07", "Ga 22 (4 O) 3.39 0.00 0.08", "O 76 (Ga2Zn) 3.46 -0.18 -0.17", "O 82 (GaZn2) 3.53 -0.07 -0.27", "Zn 51 (5 O) 3.63 -0.31 -0.16", "Ga 11 (4 O) 3.66 -0.16 -0.18", "Ga 17 (4 O) 3.96 -0.02 -0.03", "Zn 48 (4 O) 3.98 -0.46 -0.16"]}, "initial-state_shifts_in_r²SCAN_of_the_cell's_83_O": {"mean_change_from_the_perfect_film_of_the_12_within_4_Å_eV": -0.07, "greatest_eV": {"here": 1.06, "at_the_same_sites_in_the_perfect_film": 1.15}, "number_over_+0.8_eV": {"here": 4, "at_the_same_sites_in_the_perfect_film": 1}}, "rough_addition_to_the_shifts_beside_the_defect_if_it_were_alone,_with_no_background_or_free_carriers,_as_a_point_charge_in_the_film's_calculated_static_permittivity_eV": -0.23, "mean_seconds_for_one_hole_on_16_vCPUs,_with_the_last_two_starting_from_r²SCAN's_orbitals": {"the start in PBEsol": 201, "r²SCAN": 260, "LAK": 330, "HSE06": 2134}, "run_times": ["r²SCAN ground state, with core levels and field gradients, in VASP, 2 runs (154 atoms): 494 to 637 s each on 16 vCPUs (AMD EPYC).", "single points with a core hole in r²SCAN, then LAK, then HSE06, in VASP, 4 runs (154 atoms): 2,601 to 3,180 s each on 16 vCPUs (AMD EPYC, Intel Xeon).", "LAK ground state, with core levels and field gradients, in VASP (154 atoms): 763 s on 16 vCPUs (AMD EPYC).", "HSE06 ground state, with core levels and field gradients, in VASP (154 atoms): 2,441 s on 16 vCPUs (AMD EPYC)."]}